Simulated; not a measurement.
{"property": "binding energies and charge levels of a defect pair", "host": "wurtzite GaN", "formula": "GaN", "space_group": "P6_3mc", "defect": "As on a site of N next to F on a site of N", "symbol": "As_N–F_N", "method": "The defects' values and the gaps are calculated by DFT, and not measured. The main ones are the hybrid HSE06's, with r²SCAN's beside them where those were obtained. The program is the DFT code, a plane-wave PAW code, at 420 eV, with one mean-value k-point in each supercell. In every functional the cell is held at r²SCAN's lattice, and the host's sites and the distances between them are r²SCAN's. At each charge r²SCAN relaxed many starts in the small cell (sites, bonds made or broken, spins and random moves), and the best of those in the main cell. HSE06 then relaxed the best few at the charges that might be stable, with further starts where a carrier might settle on one atom. Charged cells have Kumagai and Oba's correction (Phys. Rev. B 89, 195205), by our own code, with the static permittivity. Band edges are the perfect crystal's in the same functional, a hybrid's from a coarse mesh plus r²SCAN's change to a fine one, and they aren't shifted to the measured gap. As a check of the size, r²SCAN's lowest structures were relaxed again in the large cell. There is no spin–orbit coupling, dispersion term or vibrational energy. Each run's spin is collinear and fixed. Open shells with no net spin were tried only on dangling bonds in a covalent crystal, or where some moments had turned over by themselves. Holes on separate anions were mostly tried only with parallel spins, so their net spin is undecided.", "known_error": "Against 60 measured levels of pairs, most of them in Si and none a deep one in an oxide, this method's HSE06 missed by 0.09 eV on average and by at most 0.42, so close levels or spins may be in the wrong order, and 14 of the 60 came out metastable or at or beyond a band's edge. Against 18 measured binding energies HSE06 missed by 0.21 eV on average and by at most 0.74, nearly always binding too strongly. Other functionals' values weren't checked against measurements. Levels in wide-gap oxides and nitrides are probably less sure, since they move with the share of exact exchange. The large cell moved about 95% of r²SCAN's levels and bindings by 0.09 eV or less, though it tends to move a layered host's further. Searching 61 defects again, with three times the random moves, found a lower state in HSE06 for 5 of them, by 0.2 to 0.5 eV, and at 7 of 183 stable charges.", "definitions": "The two parts are nearest neighbours of their kinds of site, and an interstitial lies beside its partner or on an atom beside it. A binding energy is the separate parts' energy less the pair's, so it's positive where they attract. At a fixed charge the parts share it in the cheapest way that their counted states allow, which may leave a hole (h⁺) or an electron (e⁻) to the crystal. At a given Fermi level each has its own stable charge, and electrons come and go at that level. A neutral defect is the lowest of its neutral state and its charged ones with their carriers given to the crystal, at the band's edge or self-trapped. Each charge has the lowest sites, shape and spin that were found for it, so a level may join states on unlike sites. Levels are thermodynamic. Stable charges, structures and unlabelled values are HSE06's. A level at or just beyond an edge is of a localised state, and may lie inside the real gap, above all where HSE06's is too narrow. Another functional's values are for the same charges, from its own valence band, and may lie outside its own gap. They're left out where no such state was obtained in it, or its lowest isn't counted. A state isn't counted if a carrier has over 30% of its weight spread on the far half of the atoms, so shallow, hydrogen-like levels are missing, and such a donor or acceptor shows as charged across the gap. Nor is one in which the host breaks down at an extreme charge, by joining its anions with more holes than the parts bring or by further atoms leaving their sites, though most that have a milder charge's shape do count, as do most pairs with v_O at +2. Such states weren't searched in full. A state's energy is its cell's less the perfect cell's, with its electrons exchanged at the valence band's top and no reservoir for its atoms. Its nearest atoms are in Å from its middle. An atom's moment is the spin in its share of the cell, which can be a neighbour's dangling bond's. A small v is a vacancy.", "notes_with_values_in_HSE06_unless_they_name_another_method": [], "band_gap_eV": {"HSE06": 3.2, "r2SCAN": 2.35}, "binding_energies": {"at_fixed_charge": [{"reaction": "As_N(0) + F_N(+2) → As_N–F_N(+2)", "binding_eV": {"HSE06": 0.15, "r2SCAN": 0.16, "r2SCAN_in_the_large_cell": 0.16}}, {"reaction": "As_N(0) + F_N(0) → As_N–F_N(0)", "binding_eV": {"HSE06": 1.1, "r2SCAN": 1.08, "r2SCAN_in_the_large_cell": 1.1}}], "by_fermi_level_in_HSE06": [{"fermi_level": "the valence band's top", "reaction": "As_N(+1) + F_N(+2) + e⁻ → As_N–F_N(+2)", "binding_eV": {"HSE06": -0.26}}, {"fermi_level": "mid-gap", "reaction": "As_N(0) + F_N(+2) → As_N–F_N(+2)", "binding_eV": {"HSE06": 0.15}}, {"fermi_level": "the conduction band's bottom", "reaction": "As_N(0) + F_N(0) → As_N–F_N(0)", "binding_eV": {"HSE06": 1.1}}], "between_neutral_defects_in_HSE06": {"binding_eV": {"HSE06": 1.1}, "with_their_carriers_in_the_crystal": []}, "further_apart_in_r2SCAN": {"charge": 2, "about": "Some pairings beyond nearest neighbours, on the nearest pair's kinds of site, each relaxed once at its spin, with no search. A negative energy means that it's bound more strongly.", "pairings": [{"sites_apart_Å": 4.5, "energy_above_the_nearest_pair_eV": {"r2SCAN": 0.17}}, {"sites_apart_Å": 4.5, "energy_above_the_nearest_pair_eV": {"r2SCAN": 0.19}}]}}, "stable_charges_in_HSE06": [2, 0], "charge_transition_levels": [{"transition": "(+2/0)", "above_valence_band_eV": {"HSE06": 2.2, "r2SCAN": 1.63, "r2SCAN_in_the_large_cell": 1.62}, "below_conduction_band_in_HSE06_eV": 0.99}], "levels_of_metastable_charges_between": [{"transition": "(+2/+1)", "above_valence_band_eV": {"HSE06": 2.46, "r2SCAN": 1.85}, "below_conduction_band_in_HSE06_eV": 0.74}, {"transition": "(+1/0)", "above_valence_band_eV": {"HSE06": 1.95, "r2SCAN": 1.41}, "below_conduction_band_in_HSE06_eV": 1.24}], "parts_alone": {"As_N": {"stable_charges_in_HSE06": [1, 0], "charge_transition_levels": [{"transition": "(+1/0)", "above_valence_band_eV": {"HSE06": 0.4, "r2SCAN": 0.06, "r2SCAN_in_the_large_cell": 0.05}, "below_conduction_band_in_HSE06_eV": 2.79}]}, "F_N": {"stable_charges_in_HSE06": [2, 0], "charge_transition_levels": [{"transition": "(+2/0)", "above_valence_band_eV": {"HSE06": 2.68, "r2SCAN": 2.09, "r2SCAN_in_the_large_cell": 2.09}, "below_conduction_band_in_HSE06_eV": 0.51}], "levels_of_metastable_charges_between": [{"transition": "(+2/+1)", "above_valence_band_eV": {"HSE06": 2.89, "r2SCAN": 2.27, "r2SCAN_in_the_large_cell": 2.28}, "below_conduction_band_in_HSE06_eV": 0.31}, {"transition": "(+1/0)", "above_valence_band_eV": {"HSE06": 2.48, "r2SCAN": 1.91, "r2SCAN_in_the_large_cell": 1.91}, "below_conduction_band_in_HSE06_eV": 0.72}]}}, "states": [{"method": "HSE06", "charge": 4, "stable_for_fermi_levels_eV": null, "net_spin_μB": 0, "structure": "One As lies 0.54 Å from a 4-fold site of N, with 1 N at 2.06 Å and 4 Ga at 2.28 to 2.68 Å. One F lies on a 4-fold site of N, with 4 Ga at 2.15 to 2.28 Å. Those two atoms are 3.12 Å apart. Of the host's other atoms, these have drawn apart: Ga–N from 1.95 to 2.95 Å.", "energy_eV": {"HSE06": -4895.509}, "of_which_Kumagai_Oba_correction_eV": 2.812}, {"method": "HSE06", "charge": 3, "stable_for_fermi_levels_eV": null, "net_spin_μB": 1, "structure": "One As lies on a 4-fold site of N, with 4 Ga at 2.27 to 2.38 Å. One F lies on a 4-fold site of N, with 4 Ga at 2.16 to 2.23 Å. Those two atoms are 3.19 Å apart. Its largest moments, in μB, are 0.43 on As.", "energy_eV": {"HSE06": -4896.148}, "of_which_Kumagai_Oba_correction_eV": 1.734}, {"method": "HSE06", "charge": 2, "stable_for_fermi_levels_eV": [0.0, 2.2], "net_spin_μB": 0, "structure": "One As lies on a 4-fold site of N, with 4 Ga at 2.24 to 2.29 Å. One F lies on a 4-fold site of N, with 4 Ga at 2.15 to 2.28 Å. Those two atoms are 3.25 Å apart.", "energy_eV": {"HSE06": -4896.442}, "of_which_Kumagai_Oba_correction_eV": 0.85, "nearest_atoms": ["As -0.81 -0.47 1.33", "F 0.81 0.47 -1.33", "Ga 0.73 0.42 -3.47", "Ga 0.74 2.49 -0.46", "Ga 2.54 -0.62 -0.46", "Ga -1.13 -0.65 -0.88", "Ga 1.01 0.58 2.15", "Ga -0.87 -2.61 2.12", "Ga -2.70 0.54 2.12"], "next_state_found": {"method": "HSE06", "higher_by_eV": {"HSE06": 0.03}, "net_spin_μB": 0, "structure": "One F lies on a 4-fold site of N, with 4 Ga at 2.08 to 2.31 Å. One As lies on a 4-fold site of N, with 4 Ga at 2.22 to 2.30 Å. Those two atoms are 3.26 Å apart."}}, {"method": "HSE06", "charge": 1, "stable_for_fermi_levels_eV": null, "net_spin_μB": 1, "structure": "One As lies on a 4-fold site of N, with 4 Ga at 2.27 to 2.31 Å. One F lies 0.60 Å from a 4-fold site of N, with 4 Ga at 1.99 to 2.54 Å. Those two atoms are 3.28 Å apart. Its largest moments, in μB, are 0.32 on Ga, 0.15 on Ga and 0.10 on F.", "energy_eV": {"HSE06": -4893.986}, "of_which_Kumagai_Oba_correction_eV": 0.269}, {"method": "HSE06", "charge": 0, "stable_for_fermi_levels_eV": [2.2, 3.2], "net_spin_μB": 0, "structure": "One As lies on a 4-fold site of N, with 4 Ga at 2.28 to 2.33 Å. One F lies 0.85 Å from a 4-fold site of N, with 3 Ga at 1.91 to 2.48 Å. Those two atoms are 3.22 Å apart. Of the host's other atoms, these have drawn together: Ga–Ga from 3.18 to 2.50 Å.", "energy_eV": {"HSE06": -4892.032}, "of_which_Kumagai_Oba_correction_eV": 0, "nearest_atoms": ["As -1.54 0.37 0.26", "F 1.54 -0.37 -0.26", "Ga 1.35 -1.85 0.93", "Ga 1.35 0.24 -2.08", "Ga -1.81 -1.78 0.96", "Ga -1.81 0.29 -2.00", "Ga -3.53 1.31 0.95", "Ga 0.33 1.48 1.07", "Ga 2.82 1.35 0.98", "N 1.35 -1.63 -2.47", "N 2.98 -2.55 0.23"], "next_state_found": {"method": "HSE06", "higher_by_eV": {"HSE06": 0.08}, "net_spin_μB": 0, "structure": "One As lies on a 4-fold site of N, with 4 Ga at 2.26 to 2.33 Å. One F lies 0.98 Å from a 4-fold site of N, with 2 Ga at 1.88 to 1.89 Å. Those two atoms are 3.21 Å apart. Of the host's other atoms, these have drawn together: Ga–Ga from 3.18 to 2.48 Å."}}], "search": {"charges_tried": [-2, -1, 0, 1, 2, 3, 4, 5, 6], "r2SCAN_relaxations_in_the_small_cell": 515, "r2SCAN_relaxations_in_the_main_cell": 62, "HSE06_relaxations": 18}, "host_crystal": {"lattice": "relaxed in r²SCAN", "primitive_cell_Å": ["3.1830 0.0000 0.0000", "-1.5915 2.7566 0.0000", "0.0000 0.0000 5.1833"], "atoms_Å": ["Ga 0.0000 1.8377 0.0001", "Ga 1.5915 0.9189 2.5917", "N 0.0000 1.8377 1.9530", "N 1.5915 0.9189 4.5447"], "static_permittivity_in_r2SCAN_xx_yy_zz": [9.6, 9.6, 10.6], "supercells": {"small": {"atoms": 72, "nearest_image_Å": 9.9}, "main": {"atoms": 156, "nearest_image_Å": 12.6, "matrix": [[3, -1, 1], [-2, -3, 2], [1, -2, -2]], "k_point": [0.23, 0.27, 0.25]}, "large": {"atoms": 312, "nearest_image_Å": 16.4}}}, "run_times": ["search of many r²SCAN relaxations, four at a time, in the small cell, 12 runs (72 atoms): 642 to 1,502 s each on 16 vCPUs (AMD EPYC).", "r²SCAN relaxation, in the main cell, 67 runs: 49 to 300 s each on 8 vCPUs (AMD EPYC, Intel Xeon).", "HSE06 band edges, in the primitive cell (4 atoms): 11 s on 32 vCPUs (AMD EPYC).", "r²SCAN band edges, in the primitive cell, 2 runs (4 atoms): 6 to 9 s each on 32 vCPUs (AMD EPYC).", "HSE06 relaxation, in the main cell, 19 runs: 6 to 16 s each on one H100.", "r²SCAN relaxation, in the large cell: 58 s on 32 vCPUs (AMD EPYC).", "r²SCAN relaxation, in the large cell, 2 runs: 6 to 7 s each on one H100."]}